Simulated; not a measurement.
{"formula": "C28H36O2S4Si2", "space_group": "P-1", "property": "spin–orbit splittings at the band edges", "method": {"name": "r²SCAN with spin–orbit coupling", "program": "dft", "known_error": "In our tests on 11 semiconductors with no atom heavier than tellurium, r²SCAN's split-off energies were typically 5% under the measured ones (in Carrier and Wei, arXiv:cond-mat/0403409), while its gaps are usually too narrow, and its spin splittings have had only one test against measurement (Sakano et al., arXiv:1205.3005)."}, "notes": ["The bands, and so the gap, were made self-consistent with spin–orbit coupling, with no atom moved.", "The crystal has an inversion, which with time reversal keeps every level twofold, so no band's spins are split."], "caution": "The crystal's structure or ground state is in some doubt; see the notes after the results.", "values": {"r²SCAN_gap_without_the_coupling_eV": 0.38, "r²SCAN_gap_with_the_coupling_eV": 0.39, "valence_top_at": "Γ", "conduction_bottom_at": "Γ", "valence_spin_splitting_meV": 0, "valence_spin_splitting_coefficient_α_eV_Å": 0, "conduction_spin_splitting_meV": 0, "conduction_spin_splitting_coefficient_α_eV_Å": 0}, "structure": {"cell": {"a": 6.325, "b": 7.013, "c": 16.486, "alpha": 82.7, "beta": 85.4, "gamma": 77.36}, "sites": [["H", "2i", -0.0332, 0.1483, 0.1465], ["H", "2i", -0.0259, 0.6021, 0.0576], ["H", "2i", 0.0087, 0.8405, 0.0185], ["H", "2i", 0.0417, 0.5225, 0.7295], ["H", "2i", 0.2488, 0.8964, 0.7844], ["H", "2i", 0.2334, 0.9619, 0.885], ["H", "2i", 0.2071, 0.4371, 0.8133], ["H", "2i", 0.1937, 0.2526, 0.5226], ["H", "2i", 0.2028, 0.6324, -0.0074], ["H", "2i", 0.2034, 0.5398, 0.3647], ["H", "2i", 0.2748, 0.3353, 0.7196], ["H", "2i", 0.2378, 0.3874, 0.1561], ["H", "2i", 0.3088, 0.9824, 0.0706], ["H", "2i", 0.4666, 0.4352, 0.0951], ["H", "2i", 0.4356, 0.4821, 0.1987], ["H", "2i", 0.4955, 0.7752, 0.039], ["H", "2i", 0.4975, 0.6238, 0.4488], ["H", "2i", 0.4907, 0.8338, 0.1405], ["Si", "2i", 0.0265, 0.7956, 0.2024], ["C", "2i", 0.0867, 0.9751, 0.5258], ["C", "2i", 0.1374, 0.9563, 0.8335], ["C", "2i", 0.094, 0.6938, 0.0425], ["C", "2i", 0.1401, 0.3912, 0.7617], ["C", "2i", 0.1487, 0.7729, 0.5679], ["C", "2i", 0.219, 0.0982, 0.5452], ["C", "2i", 0.1881, 0.8193, 0.2896], ["C", "2i", 0.2253, 0.6989, 0.1161], ["C", "2i", 0.262, 0.6751, 0.3526], ["C", "2i", 0.3475, 0.4895, 0.1435], ["C", "2i", 0.3805, 0.0079, 0.5972], ["C", "2i", 0.3885, 0.8306, 0.0905], ["C", "2i", 0.4177, 0.7201, 0.3987], ["C", "2i", 0.4646, 0.9033, 0.3727], ["O", "2i", 0.0696, 0.6316, 0.5655], ["S", "2i", 0.3084, 0.0162, 0.2913], ["S", "2i", 0.3797, 0.7605, 0.628]], "relaxed_in": "r²SCAN+rVV10", "starting_structure": "a measured one from the Crystallography Open Database"}, "ground_state": {"method": "r²SCAN+rVV10", "program": "dft", "energy_above_hull_meV_per_atom": 198, "magnetic_order": "none"}, "notes_on_the_results": {"notes": ["Without the coupling, neither edge is a threefold level that lies clear of the other bands, so no split-off energy is given.", "The remaining notes are on the crystal's structure and ground state.", "In r²SCAN+rVV10, a gap as narrow as this crystal's is often half the real one, or less."]}, "run_times": {"this_property": ["r²SCAN single point, 2 runs (72 atoms): 13 s (16 k-points) and 34 s (60 k-points) on 16 vCPUs (Intel Xeon).", "r²SCAN single point with band energies, 2 runs (72 atoms, 40 k-points): 23 s (bands at 130 k-points) and 32 s (bands at 23 k-points) on 16 vCPUs.", "r²SCAN+SOC single point with band energies (72 atoms, 24 k-points, with a search for the band edges over many further k-points): 25 s on 16 vCPUs (AMD EPYC).", "Together these used 34 vCPU-minutes."]}}